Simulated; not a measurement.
{"formula": "NaSb5O8", "space_group": "P-1", "property": "refractive index and optical absorption", "method": {"name": "r²SCAN by independent particles, moved to HSE06's gap, without excitons, local fields, phonons or spin–orbit coupling", "program": "dft", "known_error": "In our tests on 54 crystals with direct gaps over 1.2 eV, it missed the refractive index measured below the gap by 3% on average, while Abbe numbers were about a quarter too high, and absorption near the edge was often only half the measured."}, "notes": ["If p, d or f levels of Sb form a band edge, spin–orbit coupling mixes them, which can brighten a weak or forbidden transition, though not one that parity forbids, and can shrink the spread between polarisations.", "The onsets share the error of HSE06's gap. In our tests on 31 oxides and halides of Zn, Cd, Ga, In, Ge, Sn or Sb, HSE06's gap was nearly always narrower than the measured one, by 0.55 eV on average.", "The remaining notes are on the crystal's structure and ground state.", "The gap in r²SCAN is typically 20 to 30% too narrow, by our tests."], "values": {"refractive_index_at_long_wavelengths": 2.08, "electronic_permittivity": 4.34, "refractive_index_at_589_nm": 2.16, "refractive_index_at_589_nm_by_polarisation": {"at 49° from b": 2.1, "nearly perpendicular to the bc plane": 2.18, "at 34° from c": 2.21}, "birefringence_at_long_wavelengths": 0.092, "birefringence_at_589_nm": 0.103, "abbe_number": 18, "onset_of_direct_absorption_at_1_per_μm_eV": 3.73, "onset_above_band_gap_eV": 0.09, "onset_of_direct_absorption_at_10_per_μm_eV": 4.12, "direct_absorption_at_589_nm_per_μm": 0, "efficiency_of_an_ideal_solar_cell_0.5_μm_thick_by_direct_absorption_percent": 0.4}, "structure": {"cell": {"a": 7.274, "b": 7.371, "c": 9.759, "alpha": 74.65, "beta": 73.89, "gamma": 86.58}, "sites": [["Na", "2i", 0.2447, 0.4378, 0.4645], ["Sb", "2i", 0.0369, 0.3949, 0.1645], ["Sb", "2i", 0.0366, 0.8184, 0.2261], ["Sb", "2i", 0.2425, 0.9401, 0.474], ["Sb", "2i", 0.3998, 0.2394, 0.8259], ["Sb", "2i", 0.4784, 0.6949, 0.8401], ["O", "2i", 0.0055, 0.8888, 0.4214], ["O", "2i", 0.041, 0.5485, 0.3167], ["O", "2i", 0.0529, 0.3618, 0.9383], ["O", "2i", 0.2525, 0.1912, 0.6986], ["O", "2i", 0.3091, 0.1898, 0.3365], ["O", "2i", 0.3217, 0.4537, 0.0749], ["O", "2i", 0.3541, 0.7986, 0.3143], ["O", "2i", 0.4387, 0.5142, 0.7337]], "relaxed_in": "r²SCAN", "starting_structure": "a measured one from the Crystallography Open Database"}, "ground_state": {"method": "r²SCAN", "program": "dft", "energy_above_hull_meV_per_atom": 0, "magnetic_order": "none"}, "notes_on_the_results": {"notes": ["Every transition is moved up by 0.61 eV, which makes the least direct gap 3.73 eV, as in HSE06. The band gap in HSE06 is 3.64 eV, and without phonons nothing is absorbed between the two.", "The transition across r²SCAN's least direct gap, at Γ, is weak: its Kane energy 2|p|²/m is 0.59 eV, as a mean over polarisations. The first transition at that point whose mean Kane energy is 1 eV or more lies 1.07 eV higher.", "Some polarisation reaches 1 per μm at 3.73 eV, and at 4.13 eV all of them do, a spread of 0.40 eV. The first polarisation lies at 35° from a and the last at 24° from b, 87° apart.", "Up to 11 eV, the mean ε₂, smoothed by 0.1 eV, has a peak of 5.6 at 5.7 eV."]}, "run_times": {"this_property": ["HSE06 single point with band energies (28 atoms, 18 k-points, bands at 6 k-points): 42 s on 16 vCPUs (AMD EPYC).", "r²SCAN single point with independent-particle optics (28 atoms, 40 k-points, 229 bands, k·p interpolation between the k-points): 47 s on 16 vCPUs (AMD EPYC).", "r²SCAN single point with independent-particle optics (28 atoms, 40 k-points, 1 k-point for the optics, 48 empty bands): 20 s on 16 vCPUs (AMD EPYC).", "Together these used 29 vCPU-minutes."]}}